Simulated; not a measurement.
{"material": "amorphous Si₄₇Y₃₈Mg₁₅ oxide", "family": "silicate, aluminate and oxynitride glasses", "design": {"Al": 0, "Mg": 15, "Sr": 0, "La": 0, "Y": 38, "Sc": 0, "Ta": 0, "Ti": 0, "nitrogen": 0}, "nominal_atomic_percent": {"Si": 17.67, "Y": 14.29, "Mg": 5.64, "O": 62.41}, "method": "A learned potential (a NEP fitted to r²SCAN) cooled 16 melts of about 401 atoms from 3806 K at 7 K/ps in LAMMPS. Anions were kept from pairing in the melts, and any percentage of N in the name is of the anions. The densities and neighbours are the potential's, at 300 K, over the 16 that stayed amorphous. The mean coordination counts the anions around a cation, which lie within 2.7 Å of Mg, 2.1 Å of Si and 3 Å of Y. The neighbours are counted in the same way. The rest are means over small cells, which the potential quenched faster. r²SCAN in the DFT code relaxed the atoms without spin, in a cell whose volume the potential had set, and HSE06 was run on the result. A gap lies between a cell's highest filled and lowest empty levels at Γ, so tail and defect states count. The formation energy is from the elements' crystals and O₂ and N₂ molecules, with no correction. The quench is many orders of magnitude faster than any real melt's, and the glass has no hydrogen or pores, so a deposited film may be denser or lighter. This composition may crystallise or unmix when it is really melted.", "check_against_measurements": {"summary": "This method's density was compared with 56 measurements on bulk silicate, aluminate and oxynitride glasses, of which 23 were new after the potential's last refit. It was 4% low on average and 11% low at worst, in the only glass with Ta, and a change between two glasses was off by 3.7% (root mean square). Only one glass had Ti, and every one with nitrogen also had Mg, Sr, Sc, Y or La. The number density is the same quantity over the known mean mass, so it has the same errors. No deposited film was compared, and nor was any gap, formation energy or coordination number.", "properties": {"density": {"bar": "met", "least_change_taken_as_resolved": "8%"}, "number density": {"bar": "met", "least_change_taken_as_resolved": "8%"}}}, "density_g_per_cm3": {"mean": 3.64, "standard_error": 0.007}, "atoms_per_nm3": {"mean": 75.553, "standard_error": 0.154}, "mean_coordination": {"mean": 5.155, "standard_error": 0.012}, "formation_energy_ev_per_atom": {"mean": -3.273, "standard_error": 0.007}, "r2scan_gap_ev": {"mean": 4.481, "standard_error": 0.109}, "hse06_gap_ev": {"mean": 5.536, "standard_error": 0.108}, "each_glass_density_g_per_cm3": [3.658, 3.629, 3.598, 3.616, 3.681, 3.684, 3.598, 3.678, 3.617, 3.612, 3.62, 3.65, 3.631, 3.658, 3.647, 3.66], "neighbours": {"Mg": {"O": {"number": 4.961, "distance_angstrom": 2.092}}, "Si": {"O": {"number": 4.004, "distance_angstrom": 1.637}}, "Y": {"O": {"number": 6.657, "distance_angstrom": 2.37}}}, "small_cells": {"asked": 6, "relaxed": 6, "with_hse06": 6, "whose_relaxation_ended_early": 0, "with_crystalline_order": 0}, "run_times": ["a learned potential's quench at 7 K/ps in LAMMPS, 4 melts to a run, 4 runs (399 to 402 atoms): 3,984 to 4,621 s each on 4 vCPUs (AMD EPYC).", "a learned potential's quench of 6 small cells in LAMMPS (80 atoms): 334 s on 4 vCPUs (AMD EPYC).", "r²SCAN relaxation, 6 runs (77 to 82 atoms): 17 to 51 s each on 16 vCPUs (AMD EPYC, Intel Xeon).", "r²SCAN single point, 6 runs (77 to 82 atoms): 5 to 11 s each on 16 vCPUs (AMD EPYC, Intel Xeon).", "HSE06 single point, 6 runs (77 to 82 atoms): 15 to 22 s each on 16 vCPUs (AMD EPYC, Intel Xeon)."]}